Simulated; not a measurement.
{"formula": "Sr5Ta5O17", "space_group": "Pnnm", "property": "band gap", "method": {"name": "HSE06, without phonons or spin–orbit coupling, but for the values that name the coupling", "program": "dft", "known_error": "In our tests HSE06 closed several narrow gaps, of up to 0.3 eV, and an optical one of 0.75 eV. A zero can also be false where the real crystal has a lower symmetry."}, "notes": ["The calculation keeps the crystal's symmetry, so it could miss a gap that needs orbitals or charges to order, or atoms to pair."], "caution": "The crystal's structure or ground state is in some doubt; see the notes after the results.", "values": {"band_gap_eV": 0.0, "band_gap_with_spin_orbit_eV": 0.0}, "structure": {"cell": {"a": 5.676, "b": 32.953, "c": 3.99}, "sites": [["Sr", "2a", 0, 0, 0], ["Sr", "4g", 0.0194, 0.2194, 0], ["Sr", "4g", 0.4913, 0.0901, 0], ["Ta", "2c", 0, 0.5, 0], ["Ta", "4g", 0.0073, 0.3245, 0], ["Ta", "4g", 0.5013, 0.5887, 0], ["O", "2d", 0, 0.5, 0.5], ["O", "4g", -0.003, 0.0835, 0], ["O", "4g", 0.2221, 0.716, 0], ["O", "4g", 0.2208, 0.3779, 0], ["O", "4g", 0.2363, 0.5451, 0], ["O", "4g", 0.2545, 0.6277, 0], ["O", "4g", 0.2576, 0.2883, 0], ["O", "4g", 0.2725, 0.4612, 0], ["O", "4g", 0.5001, 0.8321, 0]], "relaxed_in": "r²SCAN", "starting_structure": "a guess, made by putting other elements into another crystal's structure, and relaxing or resizing it with learned potentials"}, "ground_state": {"method": "r²SCAN", "program": "dft", "energy_above_hull_meV_per_atom": 8, "band_gap_eV": 0.0, "band_gap_with_spin_orbit_eV": 0.0, "magnetic_order": "none"}, "notes_on_the_results": {"notes": ["When HSE06 is made self-consistent with spin–orbit coupling, there is still no gap.", "The remaining notes are on the crystal's structure and ground state.", "The ground state's Fermi level lies about 0.4 eV above a gap of about 3.3 eV, with 2 electrons between them for every 54 atoms. A functional without exact exchange, or a high symmetry, can spread out a carrier that the real crystal traps."]}, "run_times": {"this_property": ["HSE06 single point with band energies (54 atoms, 18 k-points, bands at 9 k-points): 12 min on 32 vCPUs (AMD EPYC).", "HSE06 single point (54 atoms, 18 k-points): 4.7 min on 32 vCPUs (AMD EPYC).", "r²SCAN+SOC single point with band energies (54 atoms, 42 k-points, with a search for the band edges over many further k-points): 2.8 min on 16 vCPUs (AMD EPYC).", "HSE06+SOC single point with band energies (54 atoms, 18 k-points, bands at 2 k-points): 30 min on 8 vCPUs (Intel Xeon).", "Together these used 14 vCPU-hours."]}}